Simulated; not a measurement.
{"formula": "Y2FeCuC", "space_group": "P4/mmm", "property": "magnetocrystalline anisotropy and orbital moments", "method": {"name": "r²SCAN with spin–orbit coupling, in the projected form, by second variation, summed by tetrahedra", "program": "dft", "known_error": "On 20 ferromagnetic metals in our tests, given their measured structures and orders, it had the measured easy direction for 16 and the anisotropy constant within a factor of two for 10, but another order can reverse its sign. r²SCAN has no unique form for spins that can tilt. On 60 random magnets with small cells, in the DFT code but with smearing, older PAW data and coarser k-meshes, the spin–orbit part in its multicollinear form, which we trust less, differed from the projected form's by a median of 21%, and had the other sign for 6. In the projected form, second variation came within 10% of self-consistent runs for 56 of the 58 of those that had both."}, "notes": ["In the calculated order, spins are opposed in all of the Fe–Fe pairs at 3.69 Å and in none at 4.94 Å. The real crystal's pattern can be another.", "The anisotropy is for 0 K, and includes the dipolar energy. We haven't tested the orbital moments against measurements.", "The remaining notes are on the crystal's structure and ground state.", "r²SCAN puts the magnetic metals Cr, Fe and Co too low in energy beside many of their compounds, so one that has been made can seem unstable, most of all where that element is among its competing phases.", "r²SCAN can give a metal moments that are too large, or that the real one lacks, and can choose the wrong order."], "structure": {"cell": {"a": 4.939, "c": 3.695}, "sites": [["Y", "2e", 0, 0.5, 0.5], ["Fe", "1a", 0, 0, 0], ["Cu", "1c", 0.5, 0.5, 0], ["C", "1b", 0, 0, 0.5]], "relaxed_in": "r²SCAN", "starting_structure": "a calculated one from the Alexandria database"}, "values": {"anisotropy_constant_MJ_per_m3": -0.11, "anisotropy_energy_meV_per_magnetic_atom": -0.061, "easy_plane_at_right_angles_to": "c", "direction_is_clear_of_the_k_point_error": true, "orbital_moments_μB": {"spins along c": {"Fe": 0.055, "Cu": -0.003}, "spins along a": {"Fe": 0.028, "Cu": -0.001}}}, "ground_state": {"method": "r²SCAN", "program": "dft", "energy_above_hull_meV_per_atom": 26, "magnetic_order": "antiferromagnetic"}, "notes_on_the_results": {"notes": ["Spin–orbit coupling is added to the collinear state by second variation. In r²SCAN the spin moments within atomic spheres are Fe ±1.92, Cu ±0.03 μB.", "The spins lie in the plane at right angles to c. Along c they cost 0.061 meV per magnetic atom more, so K = −0.108 MJ/m³, to within about 0.007 from the k-points and how they are summed.", "In meV per magnetic atom, the energy along a less that along c is made of −0.047 from spin–orbit coupling in second variation with smearing, −0.002 from removing the smearing and −0.012 from the dipolar fields between the atoms (without a sample's shape). Half the change in each element's spin–orbit energy is Y −0.035, Fe +0.023, Cu −0.037, C −0.001. That splits what two elements cause together equally between them, and would add up to the first part if second order were exact.", "Orbital moments are means over a site's atoms, projected on orthogonalised (Löwdin) atomic orbitals, in second variation, and positive where parallel to the atom's spin.", "The dipolar part is summed over the spin density of the run without spin–orbit coupling. It leaves out each atom's field on itself, taking an atom to be all the points that lie nearest to it. With touching spheres as the atoms, it would be −0.021 meV per magnetic atom, in place of −0.012.", "In its projected form, r²SCAN sees the spin density only along the direction that is being tested, so a tilt of the spins away from that direction has no exchange field.", "The finest k-mesh has 1,728 points. The directions' energies are summed on it by tetrahedra, which have no smearing but converge more slowly with the k-mesh. The density, the spin and orbital moments and the elements' shares have a Gaussian smearing of 0.1 eV. The PAW data and the cutoff, of 561 eV, are the defaults of the DFT code."]}, "run_times": {"this_property": ["r²SCAN single point (10 atoms, 216 k-points, spin-polarised): 22 s on 4 vCPUs (Intel Xeon).", "NumPy and SciPy, dipolar sum over the spin density: 6 s on 4 vCPUs (Intel Xeon).", "r²SCAN single point with force-theorem magnetic anisotropy, continued from the converged state (10 atoms, 216 k-points, 1,728-point k-mesh for the non-self-consistent bands, spin-polarised): 2.5 min on 4 vCPUs (Intel Xeon).", "Together these used 12 vCPU-minutes."]}}